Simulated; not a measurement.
{"formula": "Sr2PdGe3", "space_group": "Fmmm", "property": "plasma frequency and Fermi velocity", "method": {"name": "r²SCAN", "program": "The DFT code and BoltzTraP2 26.3.1", "known_error": "In our tests on 28 metals, its plasma frequencies missed the measured ones by 13% in the median and were mostly too high, most of all in the magnets Fe and FeSn, at 1.7 and 2.6 times the measured."}, "notes": ["BoltzTraP2 interpolated the bands from 320 irreducible k-points. The sums over the Fermi surface are at 300 K, without spin–orbit coupling. The plasma frequency is Drude's, unscreened. All electrons are taken to have one mean free path λ, which isn't calculated. Correlations that make electrons heavier are left out."], "values": {"plasma_frequency_eV": 3.03, "rms_fermi_velocity_1e5_m_per_s": 4.94, "resistivity_times_mean_free_path_1e-16_ohm_m2": 28.0, "lowest_plasma_frequency_eV": 1.84, "highest_plasma_frequency_eV": 3.67, "resistivity_times_mean_free_path_along_best_axis_1e-16_ohm_m2": 19.7, "resistivity_times_mean_free_path_along_worst_axis_1e-16_ohm_m2": 60.1}, "structure": {"cell": {"a": 8.596, "b": 9.183, "c": 14.894}, "sites": [["Sr", "8f", 0.25, 0.25, 0.25], ["Sr", "8h", 0, 0.2466, 0], ["Pd", "8i", 0, 0, 0.1671], ["Ge", "8i", 0, 0, 0.3328], ["Ge", "16n", 0.2493, 0, 0.0837]], "relaxed_in": "r²SCAN", "starting_structure": "a calculated one from the Alexandria database"}, "ground_state": {"method": "r²SCAN", "program": "dft", "energy_above_hull_meV_per_atom": 0, "magnetic_order": "none"}, "notes_on_the_results": {"notes": ["The plasma frequency is 3.67 eV along c, 3.28 along a and 1.84 along b, with a root mean square of 3.03. On their own k-mesh, these sums have 0.35 states per eV and atom at the Fermi level.", "The resistivity times λ is 19.7 × 10⁻¹⁶ Ω m² along c, 25.2 along a and 60.1 along b, with a harmonic mean of 28.0."]}, "run_times": {"this_property": ["r²SCAN single point with band energies, 5 runs (12 atoms, 189 k-points): from 7 s (bands at 54 k-points) to 46 s (bands at 320 k-points) on 16 vCPUs (AMD EPYC), summing to 2.5 min.", "BoltzTraP2, band interpolation and Boltzmann transport, 3 runs (12 atoms, 5 bands): from 3 s (54 irreducible k-points) to 5 s (320 irreducible k-points) on 4 vCPUs (AMD EPYC), summing to 11 s.", "Together these used 40 vCPU-minutes."]}}